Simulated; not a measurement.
{"formula": "K2MgSi4O10", "space_group": "P-1", "property": "relaxed structure and formation energy", "method": {"name": "r²SCAN", "program": "dft", "known_error": "On oxides and halides in our tests, it missed measured formation enthalpies by 0.07 eV per atom and volumes by 1% on average. Its competing phases and elements may have used any of our builds. Put on one zero, their energies agreed within 0.13 meV per atom in nine of ten, but about one magnetic run in fifty ended in another state."}, "notes": ["A learned potential took the relaxation's first steps, and DFT finished it. No distortion of lower symmetry was looked for, except any that an order of spins or orbitals brings, so the crystal may be unstable against one.", "The hull is built from a list of measured and predicted phases of these elements, in the same method. Most of those were relaxed by a learned potential and then loosely by DFT, which in a few left the potential's cell as it was.", "A label such as K1 counts that element's sites, in the structure's order.", "The formation energy is relative to bcc K, hcp Mg, diamond Si and O₂ molecules.", "Our list of phases has no other structure of this formula, so none was compared.", "The gap in r²SCAN is typically 20 to 30% too narrow, by our tests."], "structure": {"cell": {"a": 7.111, "b": 8.207, "c": 9.93, "alpha": 105.16, "beta": 101.78, "gamma": 112.68}, "sites": [["K", "2i", 0.1778, 0.3113, 0.4974], ["K", "2i", 0.2345, 0.7321, 0.9172], ["Mg", "2i", 0.2392, 0.1866, 0.0888], ["Si", "2i", 0.1125, 0.8769, 0.2389], ["Si", "2i", 0.2759, 0.5984, 0.2862], ["Si", "2i", 0.3082, 0.1268, 0.7609], ["Si", "2i", 0.4285, 0.8135, 0.6308], ["O", "2i", 0.0764, 0.1255, 0.689], ["O", "2i", 0.0806, 0.926, 0.0941], ["O", "2i", 0.1123, 0.6702, 0.206], ["O", "2i", 0.176, 0.3756, 0.2113], ["O", "2i", 0.276, 0.9168, 0.6628], ["O", "2i", 0.2935, 0.6544, 0.4612], ["O", "2i", 0.342, 0.0338, 0.3725], ["O", "2i", 0.3688, 0.1667, 0.9317], ["O", "2i", 0.4694, 0.718, 0.7446], ["O", "2i", 0.4824, 0.2849, 0.7179]], "relaxed_in": "r²SCAN", "before_relaxation": {"source": "a guess, made by putting other elements into another crystal's structure, and relaxing or resizing it with learned potentials", "space_group": "P-1", "cell": {"a": 7.111, "b": 8.244, "c": 9.926, "alpha": 105.54, "beta": 101.45, "gamma": 112.58}, "sites": [["K", "2i", 0.1809, 0.3133, 0.4988], ["K", "2i", 0.2361, 0.7339, 0.9168], ["Mg", "2i", 0.2394, 0.1862, 0.0898], ["Si", "2i", 0.1127, 0.878, 0.2389], ["Si", "2i", 0.2764, 0.5996, 0.2837], ["Si", "2i", 0.3071, 0.1243, 0.7614], ["Si", "2i", 0.4292, 0.8128, 0.6293], ["O", "2i", 0.077, 0.1248, 0.6896], ["O", "2i", 0.0817, 0.9275, 0.0945], ["O", "2i", 0.1134, 0.6723, 0.2062], ["O", "2i", 0.1763, 0.3777, 0.2076], ["O", "2i", 0.2761, 0.9157, 0.6615], ["O", "2i", 0.296, 0.6542, 0.4594], ["O", "2i", 0.3413, 0.0348, 0.3732], ["O", "2i", 0.3662, 0.1608, 0.9317], ["O", "2i", 0.47, 0.7169, 0.742], ["O", "2i", 0.4831, 0.2844, 0.7219]]}}, "values": {"formation_energy_eV_per_atom": -2.914, "energy_above_hull_meV_per_atom": 0, "cohesive_energy_eV_per_atom": 5.88, "band_gap_eV": 5.04, "gap_is_direct": false, "least_direct_gap_eV": 5.1, "density_g_per_cm3": 2.57, "volume_Å3_per_atom": 14.26, "magnetic_order": "none", "dimensions_of_bonding": 3, "is_polar": false, "nearest_neighbours_Å": {"Si–O": 1.57, "Mg–O": 1.96, "K–O": 2.59}, "neighbours": {"K1": "10 O (8 at 2.76 to 3.12 and 2 at 3.57 to 3.59 Å) and 7 Si at 3.49 to 3.71 Å [2 more O at 3.84 to 3.93 Å]", "K2": "8 O at 2.59 to 3.27 Å [1 more O at 3.83 Å]", "Mg": "5 O at 1.96 to 2.27 Å [MgO₅ trigonal bipyramid]", "Si1, Si2, Si3 and Si4": "4 O at 1.57 to 1.65 Å [SiO₄ tetrahedron, angles 104 to 115°]", "O1 and O5": "2 Si at 1.64 to 1.65 Å (130 to 138° apart) and 2 K (1 at 2.77 to 2.85 and 1 at 3.12 to 3.27 Å)", "O2": "1 Si at 1.59 Å, 2 Mg at 2.02 and 2.27 Å and 1 K at 2.74 Å", "O3": "2 Si at 1.64 and 1.65 Å (134° apart) and 2 K at 2.98 and 3.27 Å", "O4, O8 and O9": "1 Si at 1.57 to 1.58 Å, 1 Mg at 1.96 to 2.08 Å and 2 K (1 at 2.59 to 2.64 and 1 at 3.02 to 3.27 Å)", "O6": "2 Si at 1.64 Å (146° apart) and 3 K (1 at 2.76, 1 at 3.57 and 1 at 3.59 Å)", "O7 and O10": "2 Si at 1.63 to 1.64 Å (131 to 152° apart) and 1 K at 2.86 to 3.04 Å"}, "shortest_distances_of_other_pairs_Å": {"Si–Si": 2.98, "Mg–Si": 3.2, "Mg–Mg": 3.28, "K–Si": 3.34, "K–Mg": 3.56}, "lowest_mixture_of_other_formulas": [{"formula": "K2MgSi5O12", "space_group": "P2_1/c", "share_of_atoms": 0.588, "formation_energy_eV_per_atom": -2.922, "structure_is_from": "the Materials Project"}, {"formula": "K2MgSi3O8", "space_group": "P1", "share_of_atoms": 0.412, "formation_energy_eV_per_atom": -2.871, "structure_is_by_analogy": true}], "energy_above_that_mixture_meV_per_atom": -12}, "notes_on_the_results": {"notes": ["Through its 5 O, Mg shares an edge with 1 Mg, and corners with 5 Si. Through its 4 O, Si1 shares corners with 2 Mg and 3 Si (Si–O–Si 130 to 134°). Through their 4 O, Si2 to Si4 each share corners with 1 Mg and 3 Si (Si–O–Si 130 to 152°). That count leaves out K.", "The relaxed crystal is itself among the listed phases, one built by analogy with a form of K₂CaSi₄O₁₀.", "No moments survive from a start with parallel spins.", "The band gap is indirect, from the zone-boundary point k = (0.5, −0.5, 0) to Γ. The least direct gap lies at Γ. Here k is in the reciprocal axes of the conventional cell."]}, "run_times": {"relaxation_and_ground_state": ["The learned potential PET-MAD, first guess at the structure, which DFT may not use (34 atoms): 16 s on 4 vCPUs (AMD EPYC).", "r²SCAN single point, 2 runs (34 atoms): 33 s (24 k-points, spin-polarised) and 35 s (96 k-points) on 16 vCPUs (Intel Xeon).", "r²SCAN relaxation (34 atoms, 24 k-points, 7 steps): 15 s on 16 vCPUs (AMD EPYC).", "r²SCAN single point with band energies, 3 runs (34 atoms, 24 k-points): from 18 s (bands at 15 k-points) to 24 s (bands at 107 k-points) on 16 vCPUs (Intel Xeon), summing to 63 s.", "Together these used 40 vCPU-minutes."]}}